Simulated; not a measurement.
{"formula": "Ba3Sr2LaTe6", "space_group": "C2/m", "property": "electric field gradients and quadrupole couplings", "method": {"name": "r²SCAN+rVV10", "program": "dft", "known_error": "In our tests on 74 crystals, 83 quadrupole couplings of various elements lay typically 10% from the measured ones, and within 25% four times in five, though small ones can be far off."}, "notes": ["Spin–orbit coupling is left out, which can move the gradients at and beside Te. In our tests it moved some heavy elements' by next to nothing, and Bi's in Bi₂Se₃ by over half."], "caution": "Some of these results are doubtful; see the notes after them.", "values": {"sites": null}, "structure": {"cell": {"a": 20.956, "b": 4.78, "c": 9.63, "beta": 103.68}, "sites": [["Ba", "2a", 0, 0, 0], ["Ba", "4i", 0.3322, 0, 0.6675], ["Sr", "4i", 0.3331, 0, 0.1652], ["La", "2c", 0, 0, 0.5], ["Te", "4i", 0.1605, 0, 0.5891], ["Te", "4i", 0.1695, 0, 0.0757], ["Te", "4i", 0.4976, 0, 0.2641]], "relaxed_in": "r²SCAN+rVV10", "starting_structure": "a calculated one from the Alexandria database"}, "ground_state": {"method": "r²SCAN+rVV10", "program": "dft", "energy_above_hull_meV_per_atom": 20, "magnetic_order": "none"}, "notes_on_the_results": {"notes": ["The gradients are for atoms at rest. Vzz is the tensor's principal value of largest size, in 10²¹ V/m², and η its asymmetry. C_Q is the size of eQVzz/h, for ¹³⁹La, which has spin 7/2 and Q = +206 mb (Stone, IAEA, INDC(NDS)-0833, 2021). A site's number counts its element's sites in the structure's order. None is given as a value, since a gradient at La didn't settle.", "The gradient at La didn't settle, since its Vzz of about +0.85 changes by 0.27 on a coarser mesh of k-points.", "Vzz at other sites: Ba1 −2.94, Ba2 +1.98 (with η = 0.82, so of unsure sign), Sr +0.58, Te1 +1.45, Te2 +0.81, Te3 −1.75.", "At another element's site that isn't called unsure, a coarser mesh of k-points may change the gradient by up to a quarter, or by 0.04 × 10²¹ V/m² where it is small.", "The remaining notes are on the crystal's structure and ground state.", "The ground state's Fermi level lies about 0.6 eV above a gap of about 1.6 eV, with 1 electron between them for every 12 atoms."]}, "run_times": {"this_property": ["r²SCAN+rVV10 single point with electric field gradients, 2 runs (12 atoms): 20 s (192 k-points) and 42 s (450 k-points) on 16 vCPUs (AMD EPYC)."]}}